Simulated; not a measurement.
{"formula": "Tm2Au", "space_group": "Pnma", "property": "electric field gradients and quadrupole couplings", "method": {"name": "r²SCAN", "program": "our DFT code", "known_error": "These runs use's own PAW data, which differ from the ground state's."}, "notes": ["The gradients are for atoms at rest. Vzz is the tensor's principal value of largest size. A coupling is the size of eQVzz/h, for the isotope's tabulated quadrupole moment Q (Stone, IAEA, INDC(NDS)-0833, 2021). A site's number counts its element's sites in the structure's order.", "Spin–orbit coupling is left out, which can move the gradients at and beside Au. In our tests it moved some heavy elements' by next to nothing, and Bi's in Bi₂Se₃ by over half.", "In our tests on five metals of lanthanides with 4f in the core, each relaxed in both codes, our DFT code's and VASP's gradients at atoms other than the lanthanide and Pt differed by up to a quarter, and small ones and their asymmetries by more.", "Any hyperfine field from the 4f moments of Tm is left out.", "The remaining notes are on the crystal's structure and ground state.", "Tm is calculated as trivalent, with its 4f electrons held in the core, so their moment and levels are left out. Its PAW file is pslibrary's, regenerated with an added f projector that was set by agreement with VASP.", "The ground state's values with spin–orbit coupling are our DFT code's without it, plus the changes that VASP finds in r²SCAN, since our DFT code can't add it with our PAW files that hold 4f electrons in the core."], "caution": "Some of these results are doubtful; see the notes after them.", "values": {"sites": {"Tm1": {"Vzz_1e21_V_per_m2": null}, "Tm2": {"Vzz_1e21_V_per_m2": null}, "Au": {"Vzz_1e21_V_per_m2": -18.8, "asymmetry": 0.99, "isotope": "197Au", "quadrupole_coupling_size_MHz": 249, "highest_NQR_line_MHz": 143}}}, "structure": {"cell": {"a": 6.98, "b": 4.869, "c": 8.729}, "sites": [["Tm", "4c", 0.0129, 0.25, 0.1753], ["Tm", "4c", 0.1473, 0.25, 0.5811], ["Au", "4c", 0.243, 0.25, 0.9026]], "relaxed_in": "r²SCAN", "starting_structure": "a calculated one from the Materials Project"}, "ground_state": {"method": "r²SCAN", "program": "our DFT code", "energy_above_hull_meV_per_atom": null, "magnetic_order_without_4f_moments": "none"}, "notes_on_the_results": {"notes": ["In 10²¹ V/m², Vzz comes out as −6.47 (asymmetry 0.23) at Tm1 and +9.21 (asymmetry 0.63) at Tm2. That isn't given as a value, since the 4f electrons are frozen as a round shell, which leaves out their own gradient.", "By Löwdin's projections in our DFT code, Au's d orbitals hold 9.46 electrons, and dxy + dx²−y² − (dxz + dyz)/2 − dz² is +0.01, with z along the axis of Vzz. These counts move charge from anions to cations, so they compare only between sites with like neighbours, and to about 0.03 electron. A positive imbalance makes Vzz more positive, but uneven p orbitals, which aren't counted, often outweigh it.", "The gradient at Au is less sure than the known error says. Those of linear gold(I) were 11 to 38% too small, and those of square-planar gold(III) up to 1.9 mm/s off, most of all where the measured one is near zero.", "Where the asymmetry is near 1, Vzz's sign and axis say little.", "The remaining notes are on the crystal's structure and ground state.", "We don't give the energy above the hull, which is in doubt."]}, "run_times": {"this_property": ["Our DFT code, r²SCAN single point with electric field gradients (12 atoms, 660 k-points): 76 s on 4 vCPUs (Intel Xeon).", "Our DFT code, r²SCAN single point with electric field gradients on a coarser k-mesh as a check (12 atoms, 280 k-points): 45 s on 4 vCPUs (Intel Xeon).", "Our DFT code, r²SCAN single point (12 atoms, 280 k-points): 43 s on 4 vCPUs (AMD EPYC).", "Together these used 11 vCPU-minutes."]}}